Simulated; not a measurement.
{"material": "amorphous In₇₄Mg₂₆ oxide", "family": "amorphous oxide semiconductors", "design": {"base": "In", "second": "Mg", "second_percent": 26, "third": null, "third_percent": 0, "fourth": null, "fourth_percent": 0}, "nominal_atomic_percent": {"In": 31.22, "Mg": 10.97, "O": 57.81}, "method": "One cell of this glass, which learned potentials quenched from the melt and DFT then relaxed. One cell's values scatter about the glass's. Springs kept the hot anions from pairing. So fast a quench leaves more disorder than a real glass has, and the composition may really crystallise or unmix. VASP then calculated the cells in r²SCAN+rVV10 at one k-point, without spin. A learned potential proposes how the ions follow a strain or a field, and directions in which it slides are pinned. That can leave one cell's modulus a fifth too high. The moduli are Voigt's averages, an upper bound. Neighbours are counted within 1.32 times the cation's usual distance to its three nearest anions, and their means are over the cations. The mean bond length averages each kind of bond's median. The formation energy is from the elements' crystals and molecules, with no correction. The electrons' responses are plain r²SCAN's. The spectrum is of independent electrons on a finer mesh, with the empty bands raised by HSE06's shift. Tauc's line is fitted where α is 30,000 to 200,000 per cm, and no gap is given where it ends well below the cells' lowest transitions. The index is at 633 nm, from ε∞ in a finite field, with that spectrum's dispersion.", "check_against_measurements": {"summary": "Against measurements on dense films and bulk glasses of oxides and oxynitrides, this method's mean error, and its root-mean-square error in a change, were: density 1% low and 5% (45 cases); Young's modulus 18% low and 21% (29 cases); index 1% high and 3% (34 cases); dielectric constant κ 3% low and 37% (76 cases); Tauc gap 13% low and 23% (31 cases, and 1 with no value). Over amorphous materials of all sorts, they were 1% high and 2% for 50 bond lengths, and 1% high and 13% for 53 coordination numbers. No formation energy or thermal conductivity was compared.", "properties": {"density": {"bar": "met", "least_change_taken_as_resolved": "12%"}, "Young's modulus": {"bar": "missed, with an error in a change of 21% (23% among films), against a bar of 11% and 64% for predicting no change", "least_change_taken_as_resolved": "26%"}, "refractive index": {"bar": "missed, with an error in a change of 4.1% among films, against a bar of 3.5% and 19% for predicting no change", "least_change_taken_as_resolved": "7%"}, "dielectric constant κ": {"bar": "missed, with an error in a change of 37% (45% among films), against a bar of 15% and 90% for predicting no change", "least_change_taken_as_resolved": "57%"}, "mean bond length": {"bar": "missed, with an error in a change of 2.7% among films, against a bar of 2% and 22% for predicting no change", "least_change_taken_as_resolved": "4%"}, "mean coordination number": {"bar": "missed, with an error in a change of 13% (15% among films), against a bar of 10% and 69% for predicting no change", "least_change_taken_as_resolved": "17%"}}}, "atoms_in_the_cell": {"In": 32, "Mg": 11, "O": 59}, "density_g_per_cm3": 6.253, "youngs_modulus_gpa": 115.17, "mean_coordination": 5.395, "mean_bond_length_angstrom": 2.127, "formation_energy_ev_per_atom": -2.004, "bulk_modulus_gpa": 112.207, "shear_modulus_gpa": 43.332, "failures": [], "structure_from_the_learned_potential": {"cubic_cell_side_angstrom": 10.923, "positions_angstrom": {"In": [[9.57, 3.345, 0.245], [9.484, 3.751, 3.387], [10.091, 0.551, 8.437], [6.477, 3.79, 3.834], [7.308, 6.099, 10.765], [1.828, 2.137, 7.872], [3.662, 7.173, 6.347], [0.951, 6.789, 3.759], [3.659, 4.039, 2.461], [4.58, 0.35, 0.896], [7.549, 9.223, 7.162], [9.451, 6.251, 5.64], [6.951, 5.735, 7.547], [4.31, 4.081, 6.692], [0.529, 8.999, 6.701], [4.09, 6.962, 1.884], [2.815, 9.571, 4.135], [4.257, 10.442, 7.22], [1.798, 9.32, 1.254], [6.326, 6.819, 4.432], [9.906, 8.533, 10.036], [7.251, 0.446, 9.901], [6.936, 1.514, 6.136], [10.089, 0.126, 1.695], [10.598, 5.218, 8.5], [5.074, 8.206, 9.599], [6.942, 9.128, 1.361], [9.929, 0.827, 5.334], [3.879, 4.937, 10.038], [1.098, 5.569, 0.764], [2.042, 7.697, 9.155], [1.358, 3.792, 5.362]], "Mg": [[7.538, 1.057, 2.699], [9.603, 6.964, 2.107], [1.217, 1.621, 2.939], [8.272, 3.254, 8.255], [5.704, 9.784, 4.193], [2.001, 10.718, 9.693], [8.671, 9.132, 4.401], [6.317, 3.134, 0.838], [1.515, 2.381, 0.076], [3.883, 1.818, 4.658], [4.965, 2.121, 8.838]], "O": [[6.094, 0.743, 7.918], [5.415, 2.8, 5.355], [10.824, 6.942, 7.119], [2.58, 0.633, 0.662], [1.684, 8.164, 5.067], [3.364, 0.752, 8.57], [0.58, 0.47, 6.763], [2.565, 2.767, 3.602], [9.141, 10.867, 3.507], [5.223, 5.516, 3.072], [5.499, 8.87, 7.621], [8.078, 2.928, 1.743], [10.864, 2.378, 4.287], [7.031, 10.418, 5.463], [2.435, 5.76, 2.672], [8.566, 7.714, 0.604], [2.882, 2.508, 6.163], [0.614, 7.522, 1.766], [7.946, 5.242, 4.1], [4.109, 10.864, 5.107], [4.606, 8.151, 4.705], [0.021, 2.025, 1.412], [0.269, 6.804, 9.899], [5.68, 1.734, 10.625], [3.565, 8.948, 2.266], [7.908, 2.273, 4.313], [6.946, 7.16, 9.023], [7.105, 8.447, 3.333], [10.079, 5.032, 1.741], [0.055, 9.901, 0.305], [5.729, 4.762, 0.045], [5.439, 5.807, 6.134], [8.796, 1.895, 9.675], [5.732, 7.467, 0.67], [7.683, 7.4, 6.068], [5.819, 9.941, 10.602], [2.8, 3.785, 0.606], [8.127, 10.881, 0.95], [3.846, 6.623, 8.57], [8.834, 4.89, 7.175], [9.531, 9.672, 6.122], [6.301, 3.661, 7.919], [2.704, 8.821, 7.334], [1.279, 10.575, 3.041], [8.629, 4.724, 9.833], [0.515, 3.685, 7.322], [0.797, 1.341, 9.492], [0.449, 4.071, 10.271], [5.294, 2.709, 2.472], [9.821, 7.556, 3.961], [5.86, 10.812, 2.492], [2.905, 6.516, 0.111], [0.487, 9.416, 8.78], [8.587, 9.912, 8.929], [3.55, 3.507, 8.611], [8.856, 1.657, 6.997], [3.025, 9.125, 10.297], [2.79, 5.329, 5.844], [10.878, 5.087, 4.511]]}}, "structure_relaxed_by_dft": {"cubic_cell_side_angstrom": 10.907, "positions_angstrom": {"In": [[9.549, 3.347, 0.246], [9.478, 3.748, 3.386], [10.079, 0.536, 8.426], [6.475, 3.78, 3.813], [7.289, 6.093, 10.771], [1.83, 2.127, 7.848], [3.671, 7.166, 6.338], [0.957, 6.778, 3.757], [3.655, 4.034, 2.445], [4.563, 0.347, 0.905], [7.523, 9.213, 7.16], [9.441, 6.241, 5.636], [6.946, 5.725, 7.55], [4.307, 4.075, 6.684], [0.526, 8.995, 6.685], [4.081, 6.964, 1.894], [2.803, 9.569, 4.124], [4.256, 10.425, 7.196], [1.789, 9.309, 1.239], [6.329, 6.803, 4.43], [9.881, 8.515, 10.014], [7.238, 0.445, 9.893], [6.927, 1.514, 6.129], [10.073, 0.126, 1.69], [10.579, 5.201, 8.488], [5.055, 8.194, 9.591], [6.932, 9.116, 1.362], [9.91, 0.832, 5.325], [3.867, 4.925, 10.017], [1.094, 5.564, 0.758], [2.026, 7.675, 9.122], [1.368, 3.79, 5.346]], "Mg": [[7.527, 1.054, 2.703], [9.595, 6.965, 2.105], [1.206, 1.622, 2.943], [8.257, 3.241, 8.246], [5.696, 9.763, 4.185], [2.007, 10.698, 9.663], [8.664, 9.122, 4.401], [6.293, 3.124, 0.839], [1.504, 2.373, 0.071], [3.897, 1.818, 4.624], [4.958, 2.109, 8.826]], "O": [[6.096, 0.728, 7.912], [5.419, 2.799, 5.34], [10.815, 6.935, 7.121], [2.562, 0.625, 0.652], [1.679, 8.162, 5.057], [3.369, 0.747, 8.553], [0.593, 0.467, 6.735], [2.56, 2.768, 3.59], [9.125, 10.854, 3.504], [5.236, 5.502, 3.058], [5.476, 8.835, 7.6], [8.048, 2.942, 1.751], [10.851, 2.381, 4.287], [7.018, 10.401, 5.456], [2.441, 5.753, 2.673], [8.551, 7.706, 0.611], [2.894, 2.497, 6.14], [0.622, 7.514, 1.763], [7.945, 5.236, 4.104], [4.114, 10.848, 5.087], [4.596, 8.13, 4.681], [0.009, 2.036, 1.419], [0.256, 6.789, 9.887], [5.664, 1.728, 10.614], [3.56, 8.953, 2.257], [7.912, 2.272, 4.314], [6.938, 7.152, 9.025], [7.1, 8.435, 3.337], [10.063, 5.031, 1.738], [0.038, 9.878, 0.301], [5.71, 4.754, 0.052], [5.44, 5.797, 6.127], [8.787, 1.891, 9.669], [5.723, 7.453, 0.682], [7.675, 7.386, 6.075], [5.8, 9.925, 10.587], [2.788, 3.775, 0.598], [8.11, 10.875, 0.952], [3.84, 6.602, 8.548], [8.826, 4.873, 7.163], [9.508, 9.661, 6.127], [6.286, 3.641, 7.911], [2.697, 8.814, 7.317], [1.261, 10.563, 3.033], [8.603, 4.724, 9.82], [0.539, 3.692, 7.31], [0.796, 1.334, 9.472], [0.448, 4.063, 10.25], [5.273, 2.68, 2.473], [9.813, 7.549, 3.963], [5.851, 10.795, 2.496], [2.902, 6.51, 0.107], [0.481, 9.413, 8.764], [8.566, 9.89, 8.923], [3.541, 3.491, 8.596], [8.845, 1.655, 6.995], [3.013, 9.101, 10.272], [2.794, 5.33, 5.814], [10.865, 5.079, 4.502]]}}, "run_times": ["melt and quench on the learned potential PET-MAD-S 1.6 (with VASP's single points, to correct its pressure), 4 runs (102 atoms): 4,597 to 6,919 s each on 16 vCPUs (AMD EPYC, Intel Xeon).", "r²SCAN+rVV10 relaxation in VASP, 6 runs (97 to 102 atoms): 665 to 1,947 s each on 16 vCPUs (AMD EPYC, Intel Xeon).", "r²SCAN response to a field in VASP, 4 runs (97 to 102 atoms): 1,428 to 3,210 s each on 16 vCPUs (AMD EPYC).", "r²SCAN+rVV10 force constants in VASP, 4 runs (97 to 102 atoms): 707 to 1,724 s each on 16 vCPUs (AMD EPYC).", "r²SCAN+rVV10 elastic constants in VASP, 6 runs (97 to 102 atoms): 1,064 to 2,267 s each on 16 vCPUs (AMD EPYC, Intel Xeon).", "HSE06 levels in VASP, 4 runs (97 to 102 atoms): 243 to 336 s each on 16 vCPUs (AMD EPYC).", "r²SCAN optical spectrum in VASP, 4 runs (97 to 102 atoms): 965 to 2,206 s each on 16 vCPUs (AMD EPYC, Intel Xeon).", "melt and quench on the learned potential PET-MAD-S 1.6, 2 runs (97 atoms): 2,292 to 3,904 s each on 16 vCPUs (AMD EPYC, Intel Xeon)."]}